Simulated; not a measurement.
{"formula": "BaSrBi", "space_group": "P4/nmm", "property": "magnetic ground state among collinear orders", "method": {"name": "r²SCAN+rVV10", "program": "dft", "known_error": "On metals with no moment on V to Ni or in an f shell in our tests, it told rightly whether a magnet has a net moment or is an antiferromagnet in 4 of 7, gave moments to 7 of 18 that have no magnetic order, and made weak magnets' moments several times too large. Its competing phases and elements may have used any of our builds. Put on one zero, their energies agreed within 0.13 meV per atom in nine of ten, but about one magnetic run in fifty ended in another state."}, "notes": ["The moments are spins alone, and a site's is that within a sphere whose radius is about 0.4 of its atom's shortest bond.", "The values with spin–orbit coupling rest on a further run, with no atom moved and the spins started along c. All the others leave it out."], "caution": "Some of these results are doubtful; see the notes after them.", "values": {"magnetic_order": "antiferromagnetic", "kind_of_order_is_decided_in_this_method": true, "net_moment_μB_per_formula_unit": 0.0, "site_moments_μB": {"Ba": [0.08, -0.08], "Sr": [0.2, -0.2]}, "with_spin_orbit": {"sizes_of_spin_moments_μB": {"Sr": 0.2}}, "without_it_on_the_same_k_points": {"sizes_of_spin_moments_μB": {"Sr": 0.2}}, "list_of_orders": [{"order": "the ground state's order (spins opposed in all of the Sr–Sr pairs at 9.51 Å)", "energy_meV_per_magnetic_atom": -4.0}, {"order": "parallel spins", "energy_meV_per_magnetic_atom": 0}, {"order": "no moments", "energy_meV_per_magnetic_atom": 255}]}, "structure": {"origin_choice": 2, "cell": {"a": 5.136, "c": 9.525}, "sites": [["Ba", "2c", 0.25, 0.25, 0.3544], ["Sr", "2a", 0.75, 0.25, 0], ["Bi", "2c", 0.25, 0.25, 0.7406]], "relaxed_in": "r²SCAN+rVV10", "starting_structure": "a calculated one from the Alexandria database"}, "ground_state": {"method": "r²SCAN+rVV10", "program": "dft", "energy_above_hull_meV_per_atom": 45}, "notes_on_the_results": {"notes": ["By their coarse meshes of k-points, the list's energies can be several meV off.", "The crystal lies 45 meV per atom above another structure of this formula, one from our own calculations in space group I4/mmm.", "Spins are parallel out to 8.12 Å, and opposed in all of the Sr–Sr pairs at 9.53 Å and in all at 10.19 Å. The spins form alternating (001) layers, 9.5 Å apart. DFT often gives a metal weak moments that the real one lacks, so this one's may not be real.", "This is the lowest state found from nine collinear starts. The list's distances and energies, per Sr, are from rougher runs with fewer k-points, on the structure relaxed from parallel spins. With the two compared states relaxed and with the full k-points, this state lies 5.9 meV per Sr below parallel spins.", "The ground state's bands, in r²SCAN+rVV10, touch or overlap only slightly, and that functional can close a real gap.", "Spin–orbit coupling takes the ground state's density of states at the Fermi level from 0.04 to 0.13 per eV per atom."]}}